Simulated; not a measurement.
{"formula": "Ba2LaGaSe5", "space_group": "P-1", "property": "electronic permittivity and Born charges", "method": {"name": "HSE06 perturbation theory, with the ions held, on the structure from r²SCAN+rVV10", "program": "dft", "known_error": "In our tests of HSE06 on 19 crystals without moments, the electronic permittivity was typically 2% from the measured one, and at worst 35% too low."}, "notes": ["The indices and the reflectance, at normal incidence, hold well below the gap and above the vibrations, and the polarisability is by Clausius and Mossotti's relation. A single permittivity is a mean over directions, and the single index and the reflectance follow from the mean electronic permittivity. The principal indices are listed lowest first, and the birefringence is their spread.", "Tensors have x along a and y in the plane of a and b, and a Born tensor is that of the atom at its site's listed position, with a row for each direction of the field. An element's sites are numbered in the structure's order.", "The structure's stability wasn't tested in HSE06.", "The remaining notes are on the crystal's structure and ground state.", "The gap in r²SCAN+rVV10 is typically 20 to 30% too narrow, by our tests."], "caution": "Some of these results are doubtful; see the notes after them.", "values": {"electronic_permittivity": 5.5, "refractive_index": 2.34, "principal_refractive_indices": [2.309, 2.348, 2.376], "birefringence": 0.067, "reflectance_below_the_gap": 0.162, "electronic_polarisability_Å3_per_formula_unit": 39.2, "electronic_permittivity_tensor": [[5.37, -0.09, 0.04], [-0.09, 5.62, 0], [0.04, 0, 5.51]], "born_charges_e": [{"site": "Ba1", "mean": 2.67, "tensor": [[3.0, -0.02, 0.03], [0.11, 2.39, -0.08], [-0.13, -0.21, 2.63]]}, {"site": "Ba2", "mean": 2.87, "tensor": [[2.77, 0.16, -0.18], [0.03, 3.01, 0.07], [-0.27, 0.1, 2.82]]}, {"site": "La", "mean": 3.68, "tensor": [[3.0, -0.5, 0.07], [-0.49, 4.4, 0], [0.23, 0.04, 3.63]]}, {"site": "Ga", "mean": 2.22, "tensor": [[2.16, -0.11, 0], [-0.11, 2.36, -0.06], [0.08, 0.02, 2.15]]}, {"site": "Se1", "mean": -1.95, "tensor": [[-1.87, 0.02, 0.12], [0.04, -1.9, 0.05], [0.12, 0.03, -2.09]]}, {"site": "Se2", "mean": -2.6, "tensor": [[-2.63, 0.15, -0.35], [0.16, -3.24, -0.16], [-0.41, -0.13, -1.94]]}, {"site": "Se3", "mean": -2.35, "tensor": [[-2.16, 0.18, 0.07], [0.17, -2.47, 0.03], [0.01, 0.02, -2.42]]}, {"site": "Se4", "mean": -2.25, "tensor": [[-1.84, -0.39, 0.17], [-0.43, -2.55, -0.14], [0.23, -0.04, -2.37]]}, {"site": "Se5", "mean": -2.28, "tensor": [[-2.43, 0.51, 0.07], [0.53, -2.01, 0.27], [0.14, 0.19, -2.4]]}]}, "structure": {"cell": {"a": 7.316, "b": 8.922, "c": 9.604, "alpha": 103.99, "beta": 102.88, "gamma": 107.94}, "sites": [["Ba", "2i", 0.1353, 0.4789, 0.2997], ["Ba", "2i", 0.1652, 0.9931, 0.298], ["La", "2i", 0.4962, 0.2338, 0.9959], ["Ga", "2i", 0.3006, 0.3687, 0.6837], ["Se", "2i", 0.0154, 0.7641, 0.51], ["Se", "2i", 0.1899, 0.9046, 0.9431], ["Se", "2i", 0.1958, 0.4018, 0.9154], ["Se", "2i", 0.479, 0.6437, 0.6794], ["Se", "2i", 0.488, 0.1878, 0.6737]], "relaxed_in": "r²SCAN+rVV10", "starting_structure": "a guess, made by putting other elements into another crystal's structure, and relaxing or resizing it with learned potentials"}, "ground_state": {"method": "r²SCAN+rVV10", "program": "dft", "energy_above_hull_meV_per_atom": 8, "magnetic_order": "none"}, "notes_on_the_results": {"notes": ["Those differ slightly, which adds to the error of any difference between the runs, and can by itself fail a check.", "The field's k-mesh was a little too coarse. So HSE06's response is corrected by two thirds of the change that r²SCAN shows from that mesh to a converged one, since HSE06's electronic permittivity changed by about that share in our tests. Uncorrected, the mean electronic permittivity is 5.41.", "The remaining notes are on the crystal's structure and ground state.", "The crystal lies 8 meV per atom above another structure of this formula, one from OQMD in space group Pnma."]}, "run_times": {"this_property": ["HSE06 single point (18 atoms, 12 k-points): 50 s on 16 vCPUs (Intel Xeon).", "HSE06 DFPT permittivity and Born charges with their ground state (18 atoms, 12 k-points): 22 min on 32 vCPUs (Intel Xeon).", "r²SCAN DFPT permittivity and Born charges with their ground state (18 atoms, 12 k-points): 3.9 min on 16 vCPUs (Intel Xeon).", "r²SCAN DFPT permittivity and Born charges with their ground state (18 atoms, 36 k-points, further k-points of its own for the field's response): 2.6 min on 16 vCPUs (Intel Xeon).", "Together these used 14 vCPU-hours."]}}